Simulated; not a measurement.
{"film": "amorphous In–Ga–Zn oxide (In:Ga:Zn = 1:1:4)", "defect": "one added H", "method": "Plane-wave PAW DFT in VASP 6.6.1, with the potentials In_d, Ga_d_GW, Zn, O and H, at 450 eV, in a periodic amorphous cell of about 72 metal atoms, made self-consistent at the one k-point (¼, ¼, ¼). Each run begins with a rough one in PBEsol, which in a charged cell gives a BRMIX warning, as it starts from neutral atoms. Every run is a single point at a structure that r²SCAN relaxed in our DFT code, in a cell that a learned potential had quenched. A defect's structure is a minimum from a search about one site. It needn't be the lowest there, nor its charge the stable one. The cell has one defect for about 100 O, and a uniform background cancels any charge. Its O are matched to the perfect film's by the least movement, which also names any vacant site, and a distance from the defect is from the nearest of that site and its H. r²SCAN and LAK are meta-GGAs, and HSE06 is a screened hybrid. A shift is a core electron's binding energy, as XPS sees it, less its element's mean in the perfect cell. An initial-state shift has no hole, and is that of the depth of r²SCAN's 1s level, for the metals too. A shift with the hole comes from the cost in total energy of taking an electron from one atom's O 1s, In 3d, Ga 2p or Zn 2p shell and out of the cell, while the valence electrons relax, without spin, and the atoms and the other core electrons are held. That cost less the 1s level's depth is set against its mean over eight O, or two atoms of that metal, drawn at random from the perfect cell, and the difference is added to the initial-state shift. A defect's cell is aligned with the perfect one on the levels of the half of the atoms that lie furthest from the defect. The atoms described are any hydroxyl's O, the nearest metal to any H on metal and, where electrons are trapped, the nearby metal or pair of metals whose spheres gain most s electrons in r²SCAN. Beside an H, those must also match the metals that hold the electrons in our DFT code. If that leaves no O or no metal, the most changed one is added, which is that within 4 Å whose 1s level the defect moves most, up or down. In, Ga and Zn count as bonded to O within 2.65, 2.35 and 2.5 Å, and to H within 2.45, 2.2 and 2.25, and H to O within 1.3.", "film's_making": "The film is modelled by 6 cubic, periodic and stoichiometric cells of 156 atoms, with no surface and no hydrogen of their own. A learned potential cooled each from a melt, at 10 K/ps from 1,900 to 700 K, at no pressure. 2 more of this film's cells were dropped for beginning to crystallise. r²SCAN relaxed the cells to zero pressure, though a cube keeps a shear stress of about 1 GPa, and aged them: it put a vacancy (neutral, and +2) or a proton at each O, or a hydride beside each metal atom, relaxed, undid that and relaxed again, and kept any form that was over 0.04 eV lower with no O–O or metal–metal bond. A wider search can still find lower ones. A sputtered or ALD film isn't made so, and its structure may differ.", "known_errors": "An initial-state shift can have the wrong sign beside a defect: in our first 450 or so defects, r²SCAN's hole added 0.4 to 1.0 eV at a hydroxyl, and took 0.3 to 1.0 eV from a metal with trapped electrons, 0.2 ± 0.1 from a hydride's metal and 0.1 ± 0.2 from an O beside a vacancy. Beside a charged defect that was alone, with no free carriers, the shifts would be roughly 0.2 eV higher for each positive charge and lower for each negative one, which can be 100% of them, and that isn't added. The few drawn atoms leave the zero of the shifts with a hole unsure by about 0.04 eV, or 8% of a shift of 0.5 eV. In five defects' cells, a cutoff of 600 eV or four k-points moved r²SCAN's shifts by at most 0.01 eV, or 2% of their mean size. Between gases, such shifts were within about 5% of those of PySCF with all electrons, though each metal had only two or three gases. No larger cell was tried, and no second code has repeated a film.", "lab_check": "Against hydroxyls' measured O 1s shifts in eight crystalline hydroxides and oxyhydroxides, r²SCAN's were 14% (0.16 eV) off on average, mostly too small, which passes our bar of 25%. LAK's and HSE06's were 12% off. In amorphous InGaZnO₄, ZnGa₂O₄ and ZnAl₂O₄, seven separations of O 1s from a metal's line, less the same in that metal's own oxide, were 92% (0.23 eV) off in r²SCAN, which misses that bar, though the sources themselves scatter by 0.1 to 0.3 eV. The shifts of metal–metal bonds in GaSe and InSe had the right sign and were 33% too small, but are too few for a test. No shift at a vacancy or a hydride was checked.", "series": "XPS shifts: added H atoms in amorphous In–Ga–Zn oxide (In:Ga:Zn = 1:1:4)", "cell": {"name": "cell 4, site 125", "atoms_with_no_defect": "In12 Ga12 Zn48 O84", "side_Å": 12.52, "film's_density_g/cm³": 5.7}, "charge": "+1", "hydrogen_is": "a hydroxyl", "atoms_within_4_Å_of_the_defect_or_described_below,_by_their_numbers_in_this_cell,_xyz_in_Å": "H 156: 0.00 0.00 0.00; O 95: 0.26 -0.18 0.95; O 115: -0.56 0.57 -1.52; Ga 14: 1.91 -1.16 1.03; Zn 52: -1.34 -1.52 1.40; Zn 50: 0.39 1.76 1.72; Zn 25: 0.90 1.90 -1.59; O 122: 1.50 2.48 0.23; O 153: 1.93 -2.13 -0.49; O 152: -2.58 1.21 0.60; Zn 68: -1.94 1.94 -1.05; Ga 15: -0.53 -0.53 -2.97; O 150: -2.64 -1.83 -0.06; Zn 65: 2.66 -0.92 -1.77; O 125: 2.77 0.96 -1.79; O 79: 3.38 -0.12 1.01; O 93: 1.21 -1.17 -3.14; O 112: -0.49 -3.32 1.32; O 131: -1.66 -0.73 3.13; Zn 45: 0.74 -3.56 -0.16; O 155: -0.85 3.54 -1.18; Zn 61: -1.98 -2.90 -1.61; In 5: 3.47 1.70 0.07; O 102: -1.06 2.65 2.63; O 134: 2.15 -2.29 2.43", "atoms": [{"line": "O 1s of atom 95", "is": "a hydroxyl's O", "neighbours_(and_how_many_O_each_metal_has)": "Ga at 1.92 Å (4 O), Zn at 2.09 Å (4 O), Zn at 2.14 Å (4 O); H at 1.004 Å", "from_the_defect_Å": 1.0, "in_the_perfect_film": "Ga at 1.81 Å (4 O), Zn at 1.92 Å (4 O), Zn at 1.95 Å (4 O)", "moved_from_there_Å": 0.25, "initial-state_shift_in_r²SCAN_eV": 1.4, "of_which_the_change_from_the_perfect_film_eV": 1.89, "shift_with_the_hole_eV": {"r²SCAN": 2.07, "LAK": 2.21, "HSE06": 2.13}}, {"line": "Ga 2p of atom 14", "is": "the most changed metal within 4 Å", "neighbours": "O at 1.80, 1.80, 1.82 and 1.92 Å; nearest metal Zn at 2.91 Å", "from_the_defect_Å": 2.46, "in_the_perfect_film": "O at 1.81, 1.82, 1.84 and 1.84 Å; nearest metal Zn at 2.89 Å", "moved_from_there_Å": 0.05, "initial-state_shift_in_r²SCAN_eV": 0.04, "of_which_the_change_from_the_perfect_film_eV": 0.6, "shift_with_the_hole_eV": {"r²SCAN": 0.11, "LAK": 0.1, "HSE06": 0.12}}], "other_atoms_within_4_Å": {"columns": "the atom (and its neighbours), its distance from the defect in Å, its initial-state shift in r²SCAN, and the change in that from the perfect film, in eV", "rows": ["O 115 (GaZn2) 1.72 0.31 0.52", "Zn 52 (4 O) 2.47 0.18 0.53", "Zn 50 (4 O) 2.50 0.01 0.51", "Zn 25 (5 O, was 4 O) 2.63 -0.09 0.12", "O 122 (InZn3) 2.91 0.26 0.20", "O 153 (GaZn2) 2.91 -0.32 0.22", "O 152 (InGaZn) 2.92 -0.32 0.06", "Zn 68 (4 O) 2.93 0.05 0.20", "Ga 15 (4 O) 3.06 0.26 0.19", "O 150 (InZn3) 3.22 0.26 0.07", "Zn 65 (4 O) 3.33 0.01 0.04", "O 125 (InZn3) 3.44 -0.24 0.01", "O 79 (InGaZn, was InGaZn2) 3.53 -0.01 0.05", "O 93 (GaZn3) 3.56 0.16 0.06", "O 112 (Zn4) 3.60 0.18 0.20", "O 131 (GaZn2) 3.62 -0.01 0.29", "Zn 45 (4 O) 3.64 -0.22 0.12", "O 155 (GaZn3) 3.83 0.31 0.08", "Zn 61 (4 O) 3.86 0.07 -0.01", "In 5 (5 O) 3.87 -0.39 0.03", "O 102 (InGaZn) 3.88 -0.23 0.13", "O 134 (InGaZn2) 3.97 0.35 0.25"]}, "initial-state_shifts_in_r²SCAN_of_the_cell's_83_O_other_than_a_hydroxyl's": {"mean_change_from_the_perfect_film_of_the_13_within_4_Å_eV": 0.16, "greatest_eV": {"here": 1.4, "at_the_same_sites_in_the_perfect_film": 1.42}, "number_over_+0.8_eV": {"here": 3, "at_the_same_sites_in_the_perfect_film": 3}}, "rough_addition_to_the_shifts_beside_the_defect_if_it_were_alone,_with_no_background_or_free_carriers,_as_a_point_charge_in_the_film's_calculated_static_permittivity_eV": 0.22, "mean_seconds_for_one_hole_on_16_vCPUs,_with_the_last_two_starting_from_r²SCAN's_orbitals": {"the start in PBEsol": 204, "r²SCAN": 332, "LAK": 353, "HSE06": 2522}, "run_times": ["r²SCAN ground state, with core levels and field gradients, in VASP, 2 runs (156 to 157 atoms): 418 to 666 s each on 16 vCPUs (AMD EPYC).", "single points with a core hole in r²SCAN, then LAK, then HSE06, in VASP, 2 runs (157 atoms): 3,360 to 3,463 s each on 16 vCPUs (Intel Xeon).", "LAK ground state, with core levels and field gradients, in VASP (157 atoms): 542 s on 16 vCPUs (Intel Xeon).", "HSE06 ground state, with core levels and field gradients, in VASP (157 atoms): 3,079 s on 16 vCPUs (AMD EPYC)."]}